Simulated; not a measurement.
{"formula": "Cs2TeBr6", "space_group": "Fm-3m", "property": "relaxed structure and ground state", "method": {"name": "r²SCAN", "program": "dft", "spin_orbit_shift_from": {"band gap": "r²SCAN+SOC", "formation energy": "r²SCAN+SOC"}, "in_general": "The crystal is relaxed with density functional theory in a plane-wave PAW code, using r²SCAN, a meta-GGA functional, with spin. DFT starts from a learned potential's guess (PET-MAD or PET-OMat) where that lies near the starting structure, and from the starting structure too where the guess goes far. A few collinear magnetic orders are tried wherever a moment survives, and the relaxation keeps the starting symmetry unless such an order lowers it. All this is at 0 K, for perfectly ordered crystals, without zero-point energy, spin–orbit coupling, a Hubbard U or long-range dispersion forces."}, "structure": {"cell": {"a": 11.073}, "sites": [["Cs", "8c", 0.25, 0.25, 0.25], ["Te", "4a", 0, 0, 0], ["Br", "24e", 0.246, 0, 0]], "relaxed_in": "r²SCAN", "starting_structure": "a measured one from the Crystallography Open Database", "before_relaxation": {"space_group": "Fm-3m", "cell": {"a": 10.873}, "sites": [["Cs", "8c", 0.25, 0.25, 0.25], ["Te", "4a", 0, 0, 0], ["Br", "24e", 0.2486, 0, 0]]}}, "values": {"volume_Å3_per_atom": 37.71, "density_g_per_cm3": 4.27, "formation_energy_eV_per_atom": -1.245, "cohesive_energy_eV_per_atom": 2.54, "band_gap_eV": 2.25, "least_direct_gap_eV": 2.48, "formation_energy_with_spin_orbit_eV_per_atom": -1.238, "band_gap_with_spin_orbit_eV": 2.15, "magnetic_order": "none"}, "measured": ["Measured at an unlisted temperature: a = 10.873 Å (Zeitschrift für Naturforschung B 42, 1273, 1987; COD 7222860). The relaxed volume is 5.6% larger. In the measured cell, the relaxed fractional coordinates put every atom within 0.03 Å of its measured place."], "notes_on_the_results": {"notes": ["Relaxed Cs₂TeBr₆: space group Fm-3m, 9 atoms in the primitive cell, 37.71 Å³ per atom, 4.27 g/cm³", "Neighbours: Cs has 12 Br at 3.92 Å [CsBr₁₂ cuboctahedron]. Te has 6 Br at 2.72 Å [TeBr₆ octahedron]. Br has 1 Te at 2.72 Å and 4 Cs at 3.92 Å.", "Formation energy: −1.245 eV per atom, from bcc Cs (space group Im-3m), trigonal Te (space group P3_121) and solid Br₂ (space group Cmce).", "Magnetism: no moments survive from a start with parallel spins.", "Band gap (r²SCAN): 2.25 eV, indirect, from W to L. The least direct gap is 2.48 eV, at L.", "Band gap in r²SCAN, with spin–orbit coupling: 2.15 eV, against 2.25 eV without it. With it the least direct gap is 2.36 eV.", "In r²SCAN the coupling raises the formation energy by 0.007 eV per atom, to −1.238."]}, "run_times": {"this_calculation": ["r²SCAN single point, 2 runs (9 atoms): 8 s (16 k-points) and 12 s (3×3×3 k-mesh, spin-polarised) on 4 vCPUs (Intel Xeon).", "r²SCAN relaxation, 2 runs (9 atoms): 19 s (5×5×5 k-mesh, 2 steps) and 27 s (3×3×3 k-mesh, 4 steps) on 4 vCPUs (Intel Xeon).", "r²SCAN single point with band energies, 2 runs (9 atoms, 3×3×3 k-mesh): 10 s (bands at 22 k-points) and 12 s (bands at 13 k-points) on 4 vCPUs (Intel Xeon).", "r²SCAN+SOC single point with band energies (9 atoms, 16 k-points, bands at 9 k-points): 36 s on 4 vCPUs (Intel Xeon).", "r²SCAN+SOC single point with band energies (9 atoms, 16 k-points, with a search for the band edges over many further k-points): 47 s on 16 vCPUs (Intel Xeon).", "Together these used 21 vCPU-minutes."]}}